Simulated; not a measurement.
{"formula": "NbPd2Se3", "space_group": "P2_1/m", "property": "band gap", "method": {"name": "HSE06, without phonons or spin–orbit coupling", "program": "dft", "known_error": "In our tests HSE06 closed several narrow gaps, of up to 0.3 eV, and an optical one of 0.75 eV. A zero can also be false where the real crystal has a lower symmetry."}, "notes": ["The calculation keeps the crystal's symmetry, so it could miss a gap that needs orbitals or charges to order, or atoms to pair."], "values": {"band_gap_eV": 0.0}, "structure": {"cell": {"a": 7.135, "b": 3.602, "c": 9.903, "beta": 99.15}, "sites": [["Pd", "2e", 0.0814, 0.25, 0.4241], ["Pd", "2e", 0.6131, 0.25, 0.0866], ["Nb", "2e", 0.2118, 0.25, 0.7057], ["Se", "2e", 0.5582, 0.25, 0.8136], ["Se", "2e", 0.69, 0.25, 0.4705], ["Se", "2e", 0.9689, 0.25, 0.167]], "relaxed_in": "r²SCAN+rVV10", "starting_structure": "a calculated one from the Alexandria database"}, "ground_state": {"method": "r²SCAN+rVV10", "program": "dft", "energy_above_hull_meV_per_atom": 94, "band_gap_eV": 0.0, "magnetic_order": "none"}, "run_times": {"this_property": ["HSE06 single point with band energies (12 atoms, 70 k-points, bands at 14 k-points): 54 s on 16 vCPUs (AMD EPYC).", "HSE06 single point (12 atoms, 70 k-points): 28 s on 16 vCPUs (AMD EPYC).", "Together these used 22 vCPU-minutes."]}}